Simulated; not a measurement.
{"formula": "ZnS", "space_group": "P6_3mc", "property": "band gap's change with temperature", "method": {"name": "the non-adiabatic theory of Allen, Heine and Cardona, with r²SCAN's electrons and harmonic phonons from displaced atoms in a supercell, and a learned potential's thermal expansion", "program": "VASP 6.6.1, with our DFT code for the Born charges, the electronic permittivity and the expansion's effect on the gap; UPET 0.3.1 for the learned potentials; phonopy 4.13.0 to test the phonons; and our own scripts for the force constants, the longest polar waves, Fröhlich's estimate and the expansion", "known_error": "In our tests on tetrahedral group IV, III–V and II–VI semiconductors, 12 slopes near 300 K were typically 12% off measurement, mostly too gentle, and 15 zero-point shifts 40% off (most against the values in Miglio et al., arXiv:2011.12765), mostly too large in size, but other crystals may err far more: in LiH the method missed nearly all of the gap's measured fall from 0 to 300 K."}, "notes": ["Each shift, and each change of the cell, is from the static crystal, whose atoms are at rest. A band edge's shift is positive upward in energy. The edges' wave vectors are the ground state's, and a real or warm crystal may order its valleys otherwise. Excitons, spin–orbit coupling and the phonons' anharmonicity are left out.", "The thermal expansion is by the quasi-harmonic approximation to first order, in the learned potential PET-OMAD, on a structure that the potential relaxed and DFT didn't. Its strains are put on the cell that is given, and DFT gives their effect on the gap.", "Such potentials' expansions are typically 10 to 20% off measurement, and sometimes far more, and they often err on which axis expands more.", "The phonons were calculated in one supercell, of 72 atoms and with one wave vector for its electrons, and interpolated to a mesh of 24×24×8, with a correction for longer polar waves.", "A broadening of the levels by 20 meV leaves the polar phonons' part of the slope unsure by about 20%, and usually too steep.", "The interpolation has the atoms' dipoles but not their quadrupoles, which overstates the piezoelectric coupling to sound, and can steepen the gap's fall by a few hundredths of a meV/K.", "Fröhlich's binding, αħω, is what the field of the polar phonons alone would give a carrier at its band edge, and is only for comparison. Its mass is the square of the mean of √m over directions and over the edge's bands, a polar phonon's energy from the edge.", "The gap at 300 K is the ground state's gap plus the shift, so it has that gap's error.", "The remaining notes are on the crystal's structure and ground state.", "The gap in r²SCAN is typically 20 to 30% too narrow, by our tests."], "structure": {"cell": {"a": 3.809, "c": 12.466}, "sites": [["Zn", "2a", 0, 0, 0], ["Zn", "2b", "1/3", "2/3", 0.2499], ["S", "2a", 0, 0, 0.1871], ["S", "2b", "1/3", "2/3", 0.4375]], "relaxed_in": "r²SCAN", "starting_structure": "a measured one from the Crystallography Open Database"}, "values": {"slope_at_300_K_meV_per_K": -0.53, "zero_point_shift_meV": -129, "shift_at_300_K_meV": -233, "change_from_0_to_300_K_meV": -104, "band_gap_at_300_K_in_r²SCAN_eV": 2.51, "by_vibrations_at_a_fixed_lattice": {"slope_at_300_K_meV_per_K": -0.44, "zero_point_shift_meV": -104, "shift_at_300_K_meV": -193}, "by_thermal_expansion": {"slope_at_300_K_meV_per_K": -0.09, "zero_point_shift_meV": -26, "shift_at_300_K_meV": -40}, "valence_edge_at_a_fixed_lattice": {"at": "Γ", "slope_at_300_K_meV_per_K": 0.18, "zero_point_shift_meV": 53, "shift_at_300_K_meV": 88}, "conduction_edge_at_a_fixed_lattice": {"at": "Γ", "slope_at_300_K_meV_per_K": -0.26, "zero_point_shift_meV": -51, "shift_at_300_K_meV": -105}, "frohlich_coupling": {"hole": 1.1, "electron": 0.53}, "frohlich_binding_meV": {"hole": 48, "electron": 22}, "frohlich_mass_m_e": {"hole": 0.92, "electron": 0.2}, "mean_electronic_permittivity": 5.4, "mean_static_permittivity": 8.4, "mean_polar_phonon_meV": 43, "mean_phonon_meV": 27, "rms_displacement_along_one_axis_pm": {"S": {"0 K": 4.9, "300 K": 9.1}, "Zn": {"0 K": 4.7, "300 K": 10.3}}, "volume_change_in_a_learned_potential_percent": {"0 K": 0.55, "300 K": 0.86}, "axes_change_at_300_K_in_a_learned_potential_percent": {"a": 0.28, "c": 0.29}}, "measured": ["Measured: band gap 3.85 eV (4H).", "Measured on ZnS (phase not stated): electronic permittivity 5.13 (square of refractive index).", "Measured on ZnS (phase not stated): electronic permittivity 5.17.", "Measured on ZnS (phase not stated): electronic permittivity 5.13.", "Measured on ZnS (zincblende, F-43m): static permittivity 8.1.", "Measured on ZnS (phase not stated): static permittivity 8.6.", "Measured on ZnS (ZnS type): static permittivity 8.3."], "ground_state": {"method": "r²SCAN", "program": "our DFT code", "energy_above_hull_meV_per_atom": 0, "band_gap_eV": 2.74, "magnetic_order": "none"}, "notes_on_the_results": {"notes": ["A second learned potential, PET-MAD, gives its own expansion, likewise of a structure that it relaxed, which moves the gap by −25 meV at 0 K and −41 meV at 300 K, with a slope of −0.101 meV/K.", "Halving that mesh moves the shifts at 0 and 300 K by 13 and 4 meV, and the slope by 0.04 meV/K.", "In VASP's runs for the vibrations, the gap between the wave vectors of the ground state's edges is 2.74 eV before any shift."]}, "run_times": {"this_property": ["Our DFT code, r²SCAN single point, 8 runs (8 atoms): from 6 s (147 k-points) to 7 s (300 k-points) on 4 vCPUs (AMD EPYC), summing to 50 s.", "Our DFT code, r²SCAN DFPT permittivity and Born charges with their ground state (8 atoms, 147 k-points, 147-point k-mesh for the density and further k-points of its own for the field's response): 12 s on 16 vCPUs (AMD EPYC).", "The learned potential PET-OMAD, relaxation, and quasi-harmonic phonons in supercells (8-atom unit cell): 87 s on 4 vCPUs (AMD EPYC).", "Our DFT code, r²SCAN single point with band energies, 7 runs (8 atoms, 72 k-points, bands at 38 k-points): 7 to 10 s each on 4 vCPUs (AMD EPYC), summing to 57 s.", "The learned potential PET-MAD, relaxation, and quasi-harmonic phonons in supercells (8-atom unit cell): 2.0 min on 4 vCPUs (AMD EPYC)."]}}